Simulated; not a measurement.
{"formula": "YScO3", "space_group": "P6_3cm", "property": "point defect", "of": {"defect": "interstitial Sc"}, "method": {"name": "r²SCAN supercell at one k-point, searched from several starting structures in PBEsol, relaxed in VASP, given its energies by single points in our DFT code, corrected for its size, and set against HSE06's band edges", "program": "VASP 6.6.1 for the supercells' structures, with our DFT code for their energies, our DFT code for the band edges and the permittivity, our DFT code for the search for higher spins, and pydefect 0.10.1 for the correction", "known_error": "This sort of defect wasn't checked systematically, but donors' levels deeper than 0.1 eV were 0.4 eV from measured ones on average, and anion vacancies' 0.6 eV; formation energies were 0.5 eV off for Schottky and Frenkel pairs, nearly all in halides, and a like calculation of neutral oxygen vacancies was 0.8 eV off. All those tests but the oxygen vacancies' had VASP's energies for the supercells, and not our DFT code's. For those energies the cells weren't relaxed again in our DFT code, which would usually change the energies only slightly."}, "notes": ["Charges from +3 to +1 were calculated, in a supercell of 90 atoms whose images lie 10.7 Å apart. There, at one mean-value k-point, away from Γ, VASP relaxed seven defect structures with PBEsol, and then, with r²SCAN, the best at each charge that the defect held. A relaxation stops, often at its first step in the second functional, once it is predicted to gain under 4 meV more in the first or 8 meV in the second, and that gain is counted. One that runs out of steps may have up to 50 meV left. The size correction (after Kumagai and Oba) uses a static permittivity of 13.2 to 19.0 by axis.", "Where Sc has a partly filled d or f shell, its levels are less sure, since r²SCAN misplaces such a shell.", "The remaining notes are on the crystal's structure and ground state.", "The gap in r²SCAN is typically 20 to 30% too narrow, by our tests."], "caution": "Some of these results are doubtful; see the notes after them.", "structure": {"cell": {"a": 6.168, "c": 12.178}, "sites": [["Y", "2a", 0, 0, 0], ["Y", "4b", "1/3", "2/3", 0.0382], ["Sc", "6c", 0.3337, 0, 0.2726], ["O", "2a", 0, 0, 0.2979], ["O", "4b", "1/3", "2/3", 0.2532], ["O", "6c", 0.3081, 0, 0.105], ["O", "6c", 0.3588, 0, 0.4392]], "relaxed_in": "r²SCAN", "starting_structure": "a calculated one from the Materials Project"}, "values": {"host_band_gap_eV": 4.88, "stable_charges": null, "transition_levels": [{"charges": "+3/+2", "above_valence_band_eV": null, "below_conduction_band_eV": null}, {"charges": "+2/+1", "above_valence_band_eV": null, "below_conduction_band_eV": null}, {"charges": "+1/0", "above_valence_band_eV": null, "below_conduction_band_eV": null}], "formation_energy_with_fermi_level_at_valence_band_top_eV": {"+3": -8.71, "+2": null, "+1": -1.06, "0": null}, "formation_energy_with_fermi_level_in_mid_gap_eV": -1.39, "growth_for_these_energies": {"favours_the_defect": "most", "chemical_potentials_from_elements_at_0_K_eV": {"Sc": 0.0}, "in_equilibrium_with": ["the phases into which the crystal would decompose, in its place", "elemental Sc"]}, "opposite_growth": {"chemical_potentials_from_elements_at_0_K_eV": {"Sc": -7.99}, "in_equilibrium_with": ["the phases into which the crystal would decompose, in its place", "O₂ gas at 1000 K and 1 bar", "solid Sc₂O₃ from the Materials Project"], "adds_to_formation_energy_eV": 7.99}, "unpaired_electrons": {"+3": 0, "+2": 1, "+1": 2}}, "ground_state": {"method": "r²SCAN", "program": "our DFT code", "energy_above_hull_meV_per_atom": 24, "magnetic_order": "none"}, "notes_on_the_results": {"notes": ["Aligned by the mean electrostatic potential, HSE06's valence-band top lies 0.72 eV below r²SCAN's, and its conduction-band bottom 0.50 eV above r²SCAN's, whose gap is 3.66 eV with the supercell's settings. Unless it is said below, a deep level stays put while those edges move, so its depth changes by that edge's shift.", "The formation energies and levels are from single points in our DFT code with r²SCAN, at the same k-point, on the structures that VASP relaxed: the perfect cell's and the defect's at charges of +3, +2 and +1, and also as the trapped electron distorts it. The elements' energies are our DFT code's too, as the chemical potentials are. The structures, the spins, the orbitals that decide which states count, the band masses and the relaxation that follows a capture are VASP's. So are r²SCAN's own gap and band edges above.", "The charges' crossing (+3/+1) lies 3.82 eV above the valence-band top. The level (+1/0) isn't given: a further electron may well be held like the one before it, but this method can't show how deeply. It isn't known whether the defect can turn negative.", "At a charge of +3, it has 6 O at 1.98 to 2.38 Å. At a charge of +1, with two unpaired electrons and 78% of the atoms' spin on six Sc, it has 5 O at 2.02 to 2.24 Å. At a charge of +2 the defect has the localised electron. 45% of its orbital is on one Sc, with 33% in all on three more Sc nearby. The first Sc's 7 bonds to O, of 1.98 to 2.75 Å, change by between −0.11 and +0.17 Å.", "These energies put the crystal 24 meV per atom above its competing phases of other formulas, which is within the functional's error, so it is taken as level with them, which narrows the chemical potentials' range or fixes them.", "Where a closed shell's last filled and first empty orbitals lay close in energy and were at least partly localised, our DFT code relaxed it in r²SCAN both without spin and as a triplet. For the charge of +1, where they lay 0.23 eV apart, the triplet was then relaxed in VASP too, and there it lies 0.16 eV lower than the closed shell, and so takes its place. No state with opposed spins and no net moment was sought.", "The following capture's numbers are only for information, and aren't settled, since the energy of one of its two charges isn't. At a charge of +2 the defect can capture a hole from the valence-band top, which frees 3.57 eV. The atoms then move, by 1.9 amu^½ Å in mass-weighted distance, and give 0.70 eV to phonons, so the emission peaks at 2.86 eV. Of that relaxation, 0.31 eV is the correction for the cell's size, mostly for the ions' polarisation beyond it. The motion and its forces are only those within the cell. By the forces that set off that motion, the phonons' mean energy is 67 meV, and so the Huang–Rhys factor is 11. That makes the band 0.51 eV wide at half its height in the cold, and 0.55 eV at 300 K. The two states' parabolas cross 2.9 eV up, which is the classical barrier to capture without light. Any error in HSE06's gap passes into these energies.", "At a charge of +2 the electron settles deeply on Sc, whose empty d levels r²SCAN may put far too low, so that charge's energy and levels aren't settled.", "These numbers aren't settled, and are only for information. The charges that came out stable are +3, +2, +1 and 0. With the Fermi level at the valence-band top, the formation energy came out at −5.14 eV at a charge of +2 and 3.75 eV or less at 0. A bound isn't a run's energy, but that of the next charge with a weakly bound carrier added. A localised carrier's energy is from an orbital of the distorted cell without it, and moves with its band edge from r²SCAN to HSE06. Counted from the valence-band top, the runs put the level (+3/+2) at 3.57 eV and the level (+2/+1) at 4.07 eV.", "O₂ is taken as no richer than at 1000 K and 1 bar, and all else is at 0 K. With the Fermi level less than 2.90 eV above the valence-band top its energy is below zero, so it would form until it had pushed the Fermi level back.", "Each charge's spin was chosen at a k-point that splits degenerate levels, and in PBEsol unless another came close there or a triplet was run as above, so a higher one may be the true one. Only its likeliest places were calculated, so a lower one may have been missed. Only the nearest neighbours are listed, so longer bonds may be left out. HSE06 often makes so wide a gap too narrow, by a few tenths of an eV or, in the widest, by over 2 eV, so levels may lie further from one edge or both than is given, and one just inside the true gap may be missed. The edges' error also passes into the formation energies of charged states, and of those with a shallow or localised carrier.", "The remaining notes are on the crystal's structure and ground state.", "Another structure of this formula, one from the Materials Project in space group Pnma, lies 9 meV per atom below the crystal."]}, "run_times": {"this_property": ["Our DFT code, r²SCAN single point (30 atoms, 32 k-points): 16 s on 4 vCPUs (AMD EPYC).", "Our DFT code, HSE06 single point with band energies (30 atoms, 18 k-points, bands at 1 k-point): 80 s on 16 vCPUs (AMD EPYC).", "Our DFT code, r²SCAN single point with band energies (30 atoms, 75 k-points, bands at 4 k-points): 20 s on 4 vCPUs (AMD EPYC).", "Our DFT code, r²SCAN DFPT Γ-point phonons, permittivity and Born charges with their ground state (30 atoms, 32 k-points, further k-points of its own for the field's response): 98 s on 16 vCPUs (AMD EPYC).", "pydefect, finite-size charge corrections, 18 runs: 2 to 6 s each on 4 vCPUs, summing to 61 s.", "Our DFT code, r²SCAN relaxation of a supercell's atoms, to compare its spins, 2 runs (91 atoms, 1 k-point): 62 s (2 steps) and 7.7 min (spin-polarised, 6 steps) on 4 vCPUs (Intel Xeon).", "Our DFT code, r²SCAN single point, 5 runs (1 k-point): from 62 s (91 atoms, charged cell) to 2.4 min (91 atoms, spin-polarised, charged cell) on 4 vCPUs (Intel Xeon), summing to 7.4 min.", "Our DFT code, r²SCAN single point with band energies (30 atoms, 75 k-points, bands at 13 k-points): 71 s on 4 vCPUs (Intel Xeon).", "Its runs, timed or not, include those on the perfect crystal, and any on an element, but not those behind its hull of competing phases."]}}